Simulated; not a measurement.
{"formula": "Cs2NaErCl6", "space_group": "Fm-3m", "property": "point defect", "of": {"defect": "Ba on Cs's site"}, "method": {"name": "HSE06 supercell at one k-point, with the atoms held where r²SCAN+rVV10 left them after a search in PBEsol, and corrected for its size", "program": "VASP 6.6.1, with our DFT code for the band gap and the permittivities, and pydefect 0.10.1 for the correction"}, "notes": ["Charges from +1 to −1 were calculated, in a supercell of 50 atoms whose images lie 10.6 Å apart. There, at one mean-value k-point, away from Γ, VASP relaxed 13 defect structures with PBEsol, and then, with r²SCAN+rVV10, the best at each charge that the defect held. A relaxation stops, often at its first step in the second functional, once it is predicted to gain under 4 meV more in the first or 8 meV in the second, and that gain is counted. One that runs out of steps may have up to 50 meV left. The size correction (after Kumagai and Oba) uses a static permittivity of 7.1.", "Only the nearest neighbours are listed, so longer bonds may be left out.", "The remaining notes are on the crystal's structure and ground state.", "Er is calculated as trivalent, with its 4f electrons held in the core, so their moment and levels are left out. Its PAW file is pslibrary's, regenerated with an added f projector that was set by agreement with VASP.", "The gap in r²SCAN+rVV10 is usually too narrow, but the 4f levels that are left out, above all Pr's and Tb's, can really lie inside a wide gap, and make the real one narrower still."], "caution": "Some of these results are doubtful; see the notes after them.", "values": {"host_band_gap_eV": 6.71, "stable_charges": [1, 0], "further_charges_may_be_stable": true, "transition_levels": [{"charges": "+1/0", "above_valence_band_eV": 6.08, "below_conduction_band_eV": 0.64}]}, "structure": {"cell": {"a": 10.59}, "sites": [["Cs", "8c", 0.25, 0.25, 0.25], ["Na", "4a", 0, 0, 0], ["Er", "4b", 0.5, 0.5, 0.5], ["Cl", "24e", 0.2555, 0, 0]], "relaxed_in": "r²SCAN+rVV10", "starting_structure": "a calculated one from the Materials Project"}, "ground_state": {"method": "r²SCAN+rVV10", "program": "our DFT code", "energy_above_hull_meV_per_atom": 0, "magnetic_order_without_4f_moments": "none"}, "notes_on_the_results": {"notes": ["VASP then ran HSE06 on two of the defect's structures and on the perfect cell, with the atoms held. Those are the states that were stable in r²SCAN or might become so, and the hybrid hasn't tested any other charge. The valence-band top is the perfect cell's highest level, moved by r²SCAN's step from its k-point to the true top, and the gap of 6.7 eV is HSE06's by our DFT code. The 4f electrons of Er are held in the core, so any band edge, level or trapping that they would bring is left out.", "As the Fermi level rises through the gap, the defect's charge goes from +1 to 0. (+1/0) lies 6.08 eV above the valence-band top and 0.64 eV below the conduction-band bottom. No negative state was found to be stable in the gap (but no starting structure put a second electron into the first one's distortion).", "Counting from the valence-band top, the study from r²SCAN+rVV10's energies, in the same gap, has (+1/0) at 5.40 eV. That study's energy at a charge of 0 isn't plain r²SCAN's, whose self-interaction tends to spread a carrier. The trapped electron's energy is taken from its orbital, as calculated in the same structure without that carrier.", "At a charge of +1, it has 8 Cl at 3.31 to 3.38 Å, where Cs had 12 Cl at 3.74 Å (of which 4 Cl are now 4.16 to 4.24 Å away), and lies 0.5 Å off the site. At a charge of 0, with one unpaired electron and 96% of the atoms' spin on one Er and one Ba, it has 9 Cl at 3.17 to 3.91 Å and 1 Er at 3.66 Å, where Cs had 12 Cl at 3.74 Å (of which 3 Cl are now 4.44 to 4.50 Å away), and lies 0.8 Å off the site.", "With self-interaction taken out, the study in r²SCAN traps an electron 1.32 eV from the conduction-band bottom, at a charge of 0. Methods can differ by half an eV or more on such a carrier, even on one structure.", "HSE06 often makes so wide a gap too narrow, by a few tenths of an eV or, in the widest, by over 2 eV, so levels may lie further from one edge or both than is given, and one just inside the true gap may be missed."], "on_the_method": {"known_error": "Twenty donors' levels were 0.13 eV from measured ones on average, but the eight deeper than 0.1 eV were 0.3 off and the worst 1.2."}}, "run_times": {"this_property": ["Our DFT code, r²SCAN single point, 2 runs (10 atoms): 7 s (3×3×3 k-mesh) and 7 s (5×5×5 k-mesh) on 4 vCPUs (AMD EPYC).", "Our DFT code, r²SCAN single point with band energies, 3 runs (10 atoms): from 7 s (3×3×3 k-mesh, bands at 2 k-points) to 10 s (3×3×3 k-mesh, bands at 20 k-points) on 4 vCPUs (AMD EPYC), summing to 26 s.", "Our DFT code, HSE06 single point (10 atoms, 16 k-points): 16 s on 16 vCPUs (AMD EPYC).", "Our DFT code, r²SCAN DFPT Γ-point phonons, permittivity and Born charges with their ground state (10 atoms, 3×3×3 k-mesh, 4×4×4 k-mesh for the field's response in a reduced basis, 10×10×10 k-mesh for the sum of the electric susceptibility): 4.0 min on 4 vCPUs (AMD EPYC).", "pydefect, finite-size charge corrections, 21 runs: 2 to 4 s each on 4 vCPUs, summing to 60 s.", "Its runs, timed or not, include those on the perfect crystal, and the semilocal search for the defect's structures."]}}